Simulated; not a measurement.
{"formula": "Y2TiIr4Ge3", "space_group": "P-4m2", "property": "optical response and colour of a metal", "method": {"name": "r²SCAN", "program": "dft", "known_error": "In our tests on 21 metals, its reflectance near 633 nm missed the measured one by 4 percentage points in the median, but by 19 to 28 in copper, TiN and AuAl₂, and in an earlier test by 38 in VN."}, "notes": ["The spectrum is that of independent particles, without local fields or spin–orbit coupling. The free electrons' damping isn't calculated, but taken as 0.1 eV. The transitions between bands are smeared by 0.1 eV, and their lifetimes, which would smooth peaks and dips, are left out.", "A reflectance is a flat surface's at normal incidence, and the colour is that of its mirror reflection in daylight. They and ε are means over polarisations. The film is free-standing and has that mean ε, and the sunlight is AM1.5G. The sphere is far smaller than the wavelength, and a value for a range is a mean over photon energy. The dip is the lowest clear local minimum from 390 to 750 nm, and its place is only rough.", "The lowest plasmon is taken as the first energy at which ε₁ rises through zero with an ε₂ under 2, or under 5 if that zero is sharp. The strongest peak of energy loss can lie far higher. Over 8 eV ε₁ often grazes zero, so the plasmon can be many eV wide, and another zero could have counted. Its energy hasn't been tested against measurement."], "structure": {"cell": {"a": 4.082, "c": 10.714}, "sites": [["Y", "2g", 0, 0.5, 0.262], ["Ti", "1a", 0, 0, 0], ["Ir", "1c", 0.5, 0.5, 0.5], ["Ir", "1d", 0, 0, 0.5], ["Ir", "2g", 0, 0.5, 0.8576], ["Ge", "1b", 0.5, 0.5, 0], ["Ge", "2g", 0, 0.5, 0.6297]], "relaxed_in": "r²SCAN", "starting_structure": "a calculated one from the Alexandria database"}, "values": {"unscreened_plasma_energy_of_free_electrons_eV": 2.82, "least_unscreened_plasma_energy_over_polarisations_eV": 1.91, "polarisation_of_plasmon_and_onset": "across c", "lowest_plasmon_eV": 17.83, "interband_onset_eV": null, "reflectance_percent": {"450 nm": 47, "550 nm": 46, "633 nm": 44, "650 nm": 44}, "permittivity_at_633_nm": {"ε1": 9.0, "ε2": 15}, "dip_in_reflectance": {"wavelength_nm": 610, "reflectance_percent": 44}, "interband_ε2": {"0.5 eV": 58, "0.75 eV": 28, "1 eV": 24, "1.25 eV": 20, "1.5 eV": 13, "2 eV": 15, "3 eV": 16, "5 eV": 9.8}, "colour_CIELAB": {"L*": 73, "a*": -1, "b*": -2, "C*": 2}, "sunlight_absorbed_by_an_opaque_piece_percent": 51, "daylight_through_a_10_nm_film_percent": 26, "width_of_hyperbolic_range_eV": 0.0, "absorption_of_a_small_sphere_in_water_um2_per_um3": {"400 to 700 nm": 11, "700 to 1350 nm": 6.1}, "mean_interband_ε2_from_800_to_2500_nm": 26}, "ground_state": {"method": "r²SCAN", "program": "dft", "energy_above_hull_meV_per_atom": 35, "magnetic_order": "none"}, "notes_on_the_results": {"notes": ["The free electrons' plasma energy is 2.82 eV (3.2 across c and 1.9 along c). The plasmon is given for light polarised across c, where the crystal conducts best. That polarisation's ε₁ first rises through zero at 1.01 eV, but with an ε₂ of 13 that is too damped to count as a plasmon. The lowest zero that is sharp, or has little loss, is the plasmon at 17.83 eV.", "Up to 8 eV, the mean ε₂ of the transitions between bands has a local peak of 19 at 2.6 eV. For light polarised across c, the ε₂ of the transitions between bands is already over 1 at 0.3 eV, the lowest energy that is looked at, so no onset is given. A clear window, in which it stays under 1 just above the plasmon, is looked for only where the plasmon lies under 5 eV.", "At 633 nm, depending on the polarisation, it reflects 45% across c and 42% along c, a contrast of 3 points.", "Between 0.5 and 5 eV, a small sphere of it in water absorbs with its most prominent peak at 1.24 eV, where its cross-section for each volume is 6.6 μm² per μm³ and ε is 4.0 + 11i for the polarisation that absorbs most. By 5 eV that cross-section has risen further, to 49. The sphere's plasmon needs ε₁ near −3.5 and a small ε₂.", "From 4.25 eV to 5.64 eV, ε₁ is negative for one polarisation and positive for another, and that is the widest of several such stretches. But to count as hyperbolic it has to be larger in size than ε₂ in both, and no such range is 0.05 eV wide. Within that stretch it comes nearest at 4.60 eV, where ε is 1.8 + 11i across c and −0.83 + 10i along c."]}, "run_times": {"this_property": ["r²SCAN single point with independent-particle optics (10 atoms, 324 k-points, 162-point k-mesh for the optics, 162 bands, k·p interpolation between the k-points): 1.9 min on 4 vCPUs (AMD EPYC)."]}}